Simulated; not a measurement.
{"material": "amorphous SiO₂/largely crystalline HfO₂ with an oxide layer of 75% Al and 25% Ba", "family": "dipole layers between amorphous silica and largely crystalline hafnia", "design": {"dopant": "Ba", "codopant": "Al", "share": 75}, "added_cations_1e14_per_cm2": {"Al": 5.44, "Ba": 1.81}, "method": "Learned potentials made this structure. NEP89 quenched the two films, and PET-MAD relaxed them, and then, with every mass set to 25 u, melted the middle of the stack at 5000 K, held it at 3200 K for 4.5 ps, cooled it to 1400 K in 9 ps and then to 100 K, and relaxed it. r²SCAN at 500 eV (PAW, Γ point, dipole correction) then relaxed it for up to 12 steps, towards 0.12 eV/Å. Atoms tagged 0 stayed where the potentials put them, and those tagged 2 moved as one body. The undoped stacks' and crystalline oxides' values were calculated beforehand in the DFT code, with the same PAW files. A threshold shift is the vacuum step of a blank, which is the same stack with a layer of HfO₂, less this stack's.", "check_against_measurements": "This method missed its check: for six elements, differences between mean shifts were 0.32 V off, where 0.25 was allowed and predicting no change gives 0.44. That supports a large change's direction, and not its size. The other quantities are unchecked. Measured with Al alone, in other stacks: +40 mV for each 10¹⁴/cm² (Suarez-Segovia et al., IEEE Electron Device Letters), and +0.12 V for 0.56 nm of its oxide (Zheng et al., IEEE Transactions on Electron Devices, 2022). No measured shift was compared for Ba.", "limits": "There is no silicon channel, gate metal or fixed charge, and the layer was put at the interface by hand. The potentials have no explicit long-range electrostatics. PET-MAD's energies favour large dipoles more than r²SCAN's do, so it probably exaggerates differences between layers. The slab's free faces can set its gap. The melt's height is fixed by an assumed volume for each oxide, which the added thickness mostly repeats.", "note": "This is one small glass. Its step scatters from glass to glass by 0.6 to 1.2 V, depending on the layer, so only the mean of many is a prediction. A state's shares are as the DFT code divides it among the atoms, and another division would give other shares.", "zero_of_the_shifts": "The blank only adds HfO₂ to HfO₂, which should shift nothing, yet its vacuum step lies 0.26 ± 0.05 V from that of the stack with no layer, for an unknown cause. So the zero of these shifts is unsure by about that much, and those from the blank were mostly more negative than the measured ones.", "threshold_shift_of_all_cells_V": {"mean": -0.43, "standard_error": 0.08, "cells": 127, "mean_from_the_stack_with_no_layer": -0.165}, "r2SCAN": {"vacuum_step_hafnia_less_silica_eV": -0.003, "slab_gap_eV": 4.205, "highest_filled_state_shares": {"Si": 0.0, "O": 0.95, "Hf": 0.02, "Al": 0.02, "Ba": 0.01}, "lowest_empty_state_shares": {"Si": 0.3, "O": 0.68, "Hf": 0.01, "Al": 0.01, "Ba": 0.0}, "threshold_shift_V": -1.525, "largest_force_left_eV_per_angstrom": 0.541, "dopants": {"Al": {"effective_coordination_number": 4.08, "oxygen_bond_angstrom": 1.786, "share_of_its_oxygens_on_Si": 0.32, "share_of_its_oxygens_on_Hf": 0.53}, "Ba": {"effective_coordination_number": 6.6, "oxygen_bond_angstrom": 2.725, "share_of_its_oxygens_on_Si": 0.4, "share_of_its_oxygens_on_Hf": 0.47}}, "Si_O_Si_bridges": 45, "oxygens_on_one_Si": 6, "O_O_bonds": 0}, "structure_from_the_learned_potentials": {"cell_angstrom": [10.5, 10.5, 29.0], "elements": "Si O O O O O O O O O Si O Si O O Si Si Si O O O O Si O O O O O Si O O Si O O O Si Si O O O O O O O O Si O Si O O Si Si Si O Si Si Si Si O O Si O O Si O O O Si O O Si O O O Hf Hf Hf O O Hf Hf O O O O Hf O O O Hf O O Hf O O O Hf O O Hf Hf Hf O Hf O O O O Hf O Hf O O O Hf Hf O O O O Hf O Hf O Hf O O O O Hf O O O O O O O Hf O O O O Hf Hf O Al Ba Al O O O O O Al O O O Al O Ba O Al Al", "tags": "1011111110001011000010010010010011111100010010001011111110001100110001112112111111112222111212121212212112212222211121222121221212221121112112221111111111111111111", "positions_angstrom": [[6.876, 4.299, 11.644], [1.604, 3.578, 8.715], [9.089, 1.712, 9.495], [0.102, 3.393, 10.841], [7.426, 5.735, 12.174], [8.121, 9.888, 10.125], [6.81, 0.457, 12.333], [5.892, 4.602, 10.378], [5.592, 9.324, 10.621], [5.848, 6.997, 9.077], [1.526, 3.075, 7.182], [8.261, 9.441, 5.45], [9.351, 2.408, 10.901], [1.726, 1.472, 7.116], [9.74, 6.928, 12.118], [0.517, 7.851, 11.755], [8.939, 3.014, 6.097], [4.393, 4.19, 7.124], [9.164, 0.213, 7.574], [5.529, 4.785, 6.065], [3.883, 0.768, 10.58], [5.599, 0.946, 6.279], [9.341, 0.075, 5.956], [0.248, 9.309, 12.442], [7.541, 5.536, 7.635], [2.897, 3.779, 6.518], [4.932, 4.782, 15.126], [0.413, 10.182, 5.694], [8.28, 0.438, 8.894], [1.918, 7.286, 12.321], [4.138, 5.215, 8.356], [7.196, 8.347, 6.083], [1.788, 5.271, 10.77], [7.527, 8.346, 12.072], [0.94, 0.1, 10.233], [0.549, 0.269, 11.81], [1.503, 9.237, 9.52], [6.245, 3.517, 12.931], [1.435, 9.415, 7.934], [3.192, 10.084, 6.046], [8.231, 4.339, 5.393], [9.772, 1.248, 11.984], [5.116, 2.912, 7.819], [6.744, 0.899, 8.609], [8.303, 6.821, 9.907], [7.1, 5.345, 6.075], [7.702, 2.66, 7.12], [7.386, 6.855, 8.579], [3.017, 8.917, 9.999], [7.171, 6.848, 5.395], [1.568, 3.751, 10.311], [4.955, 5.766, 9.665], [3.211, 1.562, 11.813], [8.067, 3.303, 11.238], [4.303, 9.895, 9.857], [8.233, 6.979, 11.521], [6.998, 9.715, 11.324], [1.708, 10.411, 6.678], [7.702, 8.119, 7.612], [9.097, 1.572, 5.305], [3.408, 5.053, 14.685], [3.319, 5.2, 13.053], [4.488, 10.1, 8.275], [6.295, 1.896, 7.417], [0.598, 8.04, 10.133], [1.889, 0.865, 12.524], [5.653, 8.899, 6.1], [4.717, 10.113, 6.666], [10.487, 3.394, 6.607], [2.71, 2.923, 11.103], [2.795, 6.026, 11.785], [4.062, 6.395, 10.845], [4.73, 5.921, 23.695], [3.735, 5.854, 19.907], [5.239, 5.768, 18.488], [6.169, 9.424, 22.168], [8.08, 0.735, 16.339], [6.581, 4.155, 18.12], [2.468, 3.799, 15.142], [7.949, 0.672, 19.64], [2.588, 7.612, 19.584], [9.46, 0.87, 18.095], [6.427, 2.413, 20.115], [6.441, 5.929, 20.079], [2.288, 5.923, 23.644], [0.919, 2.423, 22.163], [9.981, 9.422, 23.695], [5.054, 0.674, 21.877], [6.48, 7.453, 17.945], [5.272, 2.421, 18.481], [9.044, 9.403, 19.593], [10.303, 7.673, 21.88], [5.08, 9.272, 17.572], [5.055, 7.672, 21.882], [1.709, 4.92, 17.936], [10.304, 4.174, 21.879], [10.414, 9.455, 18.034], [2.288, 2.423, 23.636], [9.294, 7.576, 17.885], [8.835, 4.171, 23.272], [6.172, 2.422, 22.173], [7.92, 4.134, 19.633], [9.981, 5.922, 23.695], [7.794, 7.731, 19.51], [3.965, 7.267, 17.845], [5.054, 4.171, 21.881], [2.33, 0.67, 21.681], [1.108, 6.056, 20.022], [0.92, 5.924, 22.169], [2.289, 9.426, 23.642], [3.582, 4.17, 23.269], [7.54, 2.425, 23.651], [7.582, 4.168, 21.688], [6.574, 9.702, 16.293], [2.631, 4.086, 19.558], [10.435, 5.952, 18.311], [7.582, 0.678, 21.688], [1.574, 0.115, 17.867], [7.581, 7.672, 21.687], [4.73, 9.422, 23.692], [3.582, 0.671, 23.267], [8.933, 5.918, 19.733], [6.169, 5.921, 22.171], [10.386, 5.176, 16.114], [3.584, 7.671, 23.27], [7.539, 9.426, 23.642], [6.545, 9.467, 19.902], [2.332, 4.174, 21.682], [3.799, 9.266, 19.441], [8.834, 7.672, 23.271], [9.983, 2.421, 23.692], [10.303, 0.672, 21.877], [6.959, 1.251, 17.944], [3.622, 9.109, 16.181], [4.73, 2.42, 23.695], [0.906, 2.577, 17.062], [9.0, 2.433, 19.922], [2.687, 0.447, 19.466], [7.54, 5.924, 23.644], [1.248, 9.313, 20.022], [1.398, 7.723, 17.738], [2.332, 7.672, 21.686], [0.919, 9.423, 22.167], [8.835, 0.672, 23.271], [1.135, 2.534, 19.844], [6.362, 3.843, 14.801], [2.527, 1.04, 15.618], [1.317, 4.13, 16.413], [3.69, 2.287, 19.792], [6.349, 2.025, 14.966], [9.45, 9.717, 16.213], [7.669, 4.797, 15.426], [4.116, 4.057, 18.065], [2.798, 7.605, 16.555], [2.769, 6.366, 15.378], [4.242, 1.647, 13.032], [9.378, 4.031, 18.06], [5.972, 1.685, 13.274], [8.949, 2.363, 15.72], [7.994, 7.546, 15.577], [4.307, 0.726, 17.836], [10.357, 2.413, 18.535], [9.018, 4.019, 16.21]]}, "structure_after_r2SCAN": {"cell_angstrom": [10.5, 10.5, 29.0], "elements": "Si O O O O O O O O O Si O Si O O Si Si Si O O O O Si O O O O O Si O O Si O O O Si Si O O O O O O O O Si O Si O O Si Si Si O Si Si Si Si O O Si O O Si O O O Si O O Si O O O Hf Hf Hf O O Hf Hf O O O O Hf O O O Hf O O Hf O O O Hf O O Hf Hf Hf O Hf O O O O Hf O Hf O O O Hf Hf O O O O Hf O Hf O Hf O O O O Hf O O O O O O O Hf O O O O Hf Hf O Al Ba Al O O O O O Al O O O Al O Ba O Al Al", "tags": "1011111110001011000010010010010011111100010010001011111110001100110001112112111111112222111212121212212112212222211121222121221212221121112112221111111111111111111", "positions_angstrom": [[6.758, 4.3, 11.72], [1.604, 3.578, 8.715], [9.04, 1.754, 9.468], [-0.064, 3.567, 10.742], [7.384, 5.748, 12.166], [8.082, 9.93, 10.159], [6.819, 0.458, 12.468], [5.745, 4.658, 10.478], [5.505, 9.506, 10.684], [5.848, 6.997, 9.077], [1.526, 3.075, 7.182], [8.261, 9.441, 5.45], [9.252, 2.499, 10.862], [1.726, 1.472, 7.116], [9.683, 6.967, 12.116], [0.468, 7.884, 11.741], [8.939, 3.014, 6.097], [4.393, 4.19, 7.124], [9.164, 0.213, 7.574], [5.529, 4.785, 6.065], [3.76, 0.986, 10.313], [5.599, 0.946, 6.279], [9.341, 0.075, 5.956], [0.165, 9.36, 12.376], [7.541, 5.536, 7.635], [2.897, 3.779, 6.518], [4.909, 4.983, 15.089], [0.413, 10.182, 5.694], [8.28, 0.438, 8.894], [1.873, 7.317, 12.308], [4.138, 5.215, 8.356], [7.196, 8.347, 6.083], [1.718, 5.371, 10.691], [7.441, 8.336, 12.012], [0.753, 0.134, 10.131], [0.446, 0.316, 11.722], [1.438, 9.284, 9.521], [6.141, 3.492, 12.985], [1.435, 9.415, 7.934], [3.192, 10.084, 6.046], [8.231, 4.339, 5.393], [9.742, 1.364, 11.942], [5.116, 2.912, 7.819], [6.744, 0.899, 8.609], [8.32, 6.806, 9.884], [7.1, 5.345, 6.075], [7.702, 2.66, 7.12], [7.386, 6.855, 8.579], [2.94, 9.078, 10.082], [7.171, 6.848, 5.395], [1.446, 3.848, 10.29], [4.907, 5.812, 9.662], [3.122, 1.623, 11.652], [7.918, 3.311, 11.203], [4.238, 10.021, 9.85], [8.184, 6.981, 11.486], [6.95, 9.777, 11.371], [1.708, 10.411, 6.678], [7.702, 8.119, 7.612], [9.097, 1.572, 5.305], [3.444, 4.923, 14.336], [3.564, 5.214, 12.728], [4.488, 10.1, 8.275], [6.295, 1.896, 7.417], [0.569, 8.053, 10.117], [1.85, 0.833, 12.349], [5.653, 8.899, 6.1], [4.717, 10.113, 6.666], [10.487, 3.394, 6.607], [2.528, 3.021, 11.143], [2.777, 6.12, 11.66], [3.936, 6.612, 10.652], [4.655, 5.48, 22.916], [3.678, 5.402, 19.113], [5.14, 5.337, 17.632], [6.094, 8.983, 21.389], [8.192, 0.204, 15.703], [6.536, 3.728, 17.141], [2.668, 3.518, 14.576], [7.951, 0.236, 18.918], [2.555, 7.164, 18.861], [9.484, 0.426, 17.389], [6.36, 2.06, 19.293], [6.361, 5.426, 19.247], [2.214, 5.482, 22.864], [0.844, 1.982, 21.384], [9.906, 8.982, 22.915], [4.979, 0.233, 21.098], [6.454, 7.02, 17.17], [5.271, 1.952, 17.589], [8.989, 8.96, 18.878], [10.228, 7.232, 21.101], [5.149, 8.829, 16.941], [4.98, 7.231, 21.102], [1.636, 4.407, 17.26], [10.23, 3.733, 21.1], [10.447, 8.998, 17.393], [2.214, 1.983, 22.857], [9.27, 7.142, 17.189], [8.76, 3.731, 22.492], [6.097, 1.982, 21.394], [7.814, 3.673, 18.822], [9.906, 5.482, 22.915], [7.756, 7.267, 18.74], [3.92, 6.91, 17.145], [4.98, 3.731, 21.101], [2.255, 0.23, 20.902], [1.019, 5.679, 19.268], [0.845, 5.483, 21.389], [2.214, 8.986, 22.862], [3.508, 3.73, 22.49], [7.465, 1.985, 22.871], [7.508, 3.728, 20.908], [6.633, 9.323, 15.596], [2.64, 3.597, 18.822], [10.379, 5.491, 17.582], [7.507, 0.237, 20.908], [1.577, -0.289, 17.152], [7.506, 7.232, 20.908], [4.655, 8.981, 22.913], [3.508, 0.23, 22.487], [8.862, 5.432, 18.967], [6.094, 5.481, 21.391], [10.411, 4.71, 15.347], [3.509, 7.23, 22.491], [7.464, 8.985, 22.862], [6.472, 9.014, 19.061], [2.258, 3.734, 20.903], [3.76, 8.818, 18.769], [8.759, 7.231, 22.491], [9.908, 1.981, 22.912], [10.228, 0.231, 21.097], [6.99, 0.759, 17.252], [3.7, 8.752, 15.48], [4.655, 1.979, 22.916], [0.757, 2.151, 16.196], [8.963, 2.02, 19.177], [2.692, 0.015, 18.747], [7.465, 5.483, 22.864], [1.182, 8.892, 19.273], [1.362, 7.352, 17.062], [2.257, 7.232, 20.907], [0.844, 8.982, 21.388], [8.76, 0.232, 22.492], [1.113, 2.076, 19.057], [6.213, 3.776, 15.002], [2.666, 0.658, 15.034], [1.326, 3.71, 15.687], [3.695, 1.832, 19.001], [5.713, 2.058, 15.056], [9.564, 9.254, 15.513], [7.747, 4.576, 14.958], [4.068, 3.588, 17.307], [2.745, 7.375, 15.909], [2.47, 6.083, 14.854], [4.2, 1.553, 12.805], [9.333, 3.562, 17.304], [5.847, 1.71, 13.309], [8.63, 1.943, 14.9], [8.012, 7.146, 14.874], [4.313, 0.23, 17.16], [10.331, 1.997, 17.777], [9.06, 3.555, 15.466]]}, "run_times": ["melt and quench of 2 cells with the learned potential PET-MAD, 64 runs (163 atoms): 2,420 to 5,878 s each on 4 vCPUs (AMD EPYC, Intel Xeon).", "r²SCAN relaxation, 127 runs (163 atoms): 106 to 1,000 s each on 16 vCPUs (AMD EPYC, Intel Xeon).", "HSE06 single point, 4 runs (163 atoms): 404 to 1,352 s each on 16 vCPUs (AMD EPYC, Intel Xeon)."]}